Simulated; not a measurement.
{"formula": "Sr2NiIr2", "space_group": "Immm", "property": "plasma frequency and Fermi velocity", "method": {"name": "r²SCAN", "program": "The DFT code and BoltzTraP2 26.3.1", "known_error": "In our tests on 28 metals, its plasma frequencies missed the measured ones by 13% in the median and were mostly too high, most of all in the magnets Fe and FeSn, at 1.7 and 2.6 times the measured."}, "notes": ["BoltzTraP2 interpolated the bands from 308 irreducible k-points. The sums over the Fermi surface are at 300 K, without spin–orbit coupling. The plasma frequency is Drude's, unscreened. All electrons are taken to have one mean free path λ, which isn't calculated. Correlations that make electrons heavier are left out."], "values": {"plasma_frequency_eV": 5.21, "rms_fermi_velocity_1e5_m_per_s": 7.33, "resistivity_times_mean_free_path_1e-16_ohm_m2": 13.9, "lowest_plasma_frequency_eV": 1.26, "highest_plasma_frequency_eV": 7.44, "resistivity_times_mean_free_path_along_best_axis_1e-16_ohm_m2": 7.2, "resistivity_times_mean_free_path_along_worst_axis_1e-16_ohm_m2": 188}, "structure": {"cell": {"a": 4.504, "b": 4.991, "c": 9.709}, "sites": [["Sr", "4i", 0, 0, 0.3082], ["Ni", "2b", 0, 0.5, 0.5], ["Ir", "4g", 0, 0.2521, 0]], "relaxed_in": "r²SCAN", "starting_structure": "a calculated one from the Alexandria database"}, "ground_state": {"method": "r²SCAN", "program": "dft", "energy_above_hull_meV_per_atom": 30, "magnetic_order": "none"}, "notes_on_the_results": {"notes": ["The plasma frequency is 7.44 eV along b, 4.94 along a and 1.26 along c, with a root mean square of 5.21. On their own k-mesh, these sums have 0.42 states per eV and atom at the Fermi level.", "The resistivity times λ is 7.20 × 10⁻¹⁶ Ω m² along b, 14.1 along a and 188 along c, with a harmonic mean of 13.9."]}, "run_times": {"this_property": ["r²SCAN single point with band energies, 3 runs (5 atoms, 432 k-points): from 18 s (bands at 129 k-points) to 27 s (bands at 308 k-points) on 4 vCPUs (AMD EPYC), summing to 68 s.", "BoltzTraP2, band interpolation and Boltzmann transport, 2 runs (5 atoms, 5 bands): 5 s (308 irreducible k-points) and 7 s (129 irreducible k-points) on 4 vCPUs (AMD EPYC).", "Together these used 5.3 vCPU-minutes."]}}